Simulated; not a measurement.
{"molecule": "RuF(CO)3", "what": "How tricarbonylfluororuthenium ionises, takes up an electron and breaks into ions, in the gas", "formula": "C3FO3Ru", "ligands": {"CO": "carbonyl"}, "about": "Each species is calculated as one molecule in vacuum, in its lowest form found. Molecules are chosen to fill series, and some have never been made.", "series": ["The ions of MF(CO)3, in the gas", "The ions of Ru(CO)3X, in the gas", "The ions of RuFₙ(CO)3, in the gas", "The ions of RuF(CO)ₙ, in the gas", "Ions by the loss of F from MF(CO)3, in the gas", "Ions by the loss of X from Ru(CO)3X, in the gas", "Ions by the loss of F from RuF(CO)ₙ, in the gas", "Ions by the loss of CO from MF(CO)3, in the gas", "Ions by the loss of CO from Ru(CO)3X, in the gas", "Ions by the loss of CO from RuFₙ(CO)3, in the gas", "Ions by the loss of CO from RuF(CO)ₙ, in the gas"], "method": {"program": "PySCF 2.15.1, with density fitting. Our own code converges most of its orbitals, by direct minimisation, moves the atoms, and does some of its sums in a faster order.", "structures": "Relaxed in ωB97X-D3(BJ) and def2-TZVP (def2-SVP on C and H past 12 atoms), with core potentials beyond Kr, and with diffuse s and p functions for an anion. Differences of its forces gave the harmonic vibrations. Hirshfeld's charges and spins rest on spherical, spin-restricted Hartree–Fock atoms in their ground configurations, with fractional fillings.", "search": "A neutral's shapes, conformers and spins were searched with the learned potential OrbMol-v2, and then with DFT. Each ion was relaxed in its likely spins, first in def2-SVP, from the neutral's structure, from forms that the potential proposed and, with up to 8 atoms, from stretched and bent ones. It's the lowest form that any start reached, even if its bonds changed. Other isomers weren't searched for, and may lie lower.", "energies": "Differences of single points on those structures, with all electrons and scalar relativity (X2C), in x2c-TZVPPall with diffuse s, p and d functions (on H, x2c-TZVPall with a diffuse s). Each electronic state is the lowest found in ωB97X-D3(BJ), and the other methods start from it. Open shells are unrestricted, and so is a singlet where that was found to lower it. The main method is ωB97M-V, whose VV10 term is added after convergence, and B2GP-PLYP is a double hybrid. Each species has the spin that is lowest in ωB97M-V, unless all three other functionals put another lower. PBE0, and r²SCAN more so, tend to spread a hole or an extra electron too widely, which makes such ions too stable. An anion counts only if it holds its electron, in ωB97M-V and at its own structure, since the energy of one that doesn't depends on the basis.", "CCSD(T)": "On BHandHLYP's determinant of the same state, in x2c-QZVPPall with diffuse s to f functions (on H, x2c-TZVPPall with diffuse s and p). The empty orbitals are cut to the natural ones with fillings over about 10⁻⁴, and MP2 adds the rest. The valence is correlated, with the outer core of groups 1 to 12 and the filled d shell of groups 13 and 14. It isn't extrapolated to a complete basis.", "shared_terms": "Every method's value includes the same spin–orbit shift, from two-component X2C with Boettger's screening, in a split-valence basis, with 30% exact and 70% non-collinear Slater exchange, whose spin part is scaled where a transition metal's spin would otherwise change. In tests that scaling itself lowered a state by up to 0.14 eV (2% of an ionisation energy), and which states had it isn't recorded. The shift can also miss much of a degenerate level's lowering, which matters most in small radicals of heavy metals. Adiabatic values and thresholds are for 0 K, with the same unscaled zero-point energies. Vertical ones have none. An affinity is positive where the anion lies below the neutral.", "neutrals_whose_search_was_refined_in_PBE0-D3(BJ)_in_dft": ["Ru(CO)3", "CO"]}, "checks_against_measurements": ["On 24 measured vertical ionisation energies of transition metals' compounds (d⁰ and d¹⁰ halides and oxides, metallocenes and two carbonyls), ωB97M-V is off by a mean of 0.22 eV (2.3%), which passes the limit of 5% that was set beforehand, as do its trends. It had no case like this one, so this counts as unchecked.", "On 23 measured adiabatic ionisation energies of transition metals' compounds (small oxides, carbonyls, Cp compounds and three monofluorides), ωB97M-V is off by a mean of 0.22 eV (2.9%), which passes the limit of 5% that was set beforehand, as do its trends. It had no case like this one, so this counts as unchecked.", "On 36 measured adiabatic electron affinities of transition metals' compounds (mostly oxides and carbonyls, with only two halides), ωB97M-V is off by a mean of 0.20 eV (9.8%), which passes the limit of 12% that was set beforehand, as do its trends. It had no case like this one, so this counts as unchecked.", "On 14 measured vertical detachment energies (two thirds of them of metal halides' closed-shell anions), ωB97M-V is off by a mean of 0.13 eV (2.7%), but that is too few to judge. It gave no value for 1 more. Its mean signed error is -2.0%, and its largest is 0.22 eV. Its differences between related molecules are 17% off, and 5 of the 5 that are clearly not zero have the right sign. The other methods' mean errors are PBE0-D3(BJ) 11.1% on 14, r²SCAN-D4 15.0% on 14, B2GP-PLYP-D3(BJ) 5.4% on 14, CCSD(T) 1.2% on 14.", "On 16 measured thresholds of dissociative ionisation (of halomethanes, three hydrides and three carbonyls), ωB97M-V is off by a mean of 0.25 eV (2.1%), which passes the limit of 3% that was set beforehand, as do its trends. It had no case like this one, so this counts as unchecked.", "Vertical affinities and the other thresholds have no check of their own."], "check_of_the_search": "120 of these molecules, of up to 25 atoms, were drawn at random and calculated again from other starts, with twice the search. Of 63 main-group ones, 59 kept their ionisation energies and adiabatic affinity within 0.05 eV (about 0.5% of an ionisation energy), and in 1 a value changed by over 0.2 eV or only one search found the ion. Of 57 with a transition metal, 54 kept their ionisation energies and adiabatic affinity within 0.05 eV (about 0.5% of an ionisation energy), and in none a value changed by over 0.2 eV or only one search found the ion.", "check_in_a_second_code": "Psi4 1.11 repeated ωB97M-V's single points for 56 small molecules drawn at random, from its own first guess and with no search for the electronic state. Of 99 adiabatic ionisation energies and affinities, 88 agree within 0.02 eV (about 0.2% of an ionisation energy, or 1% of an affinity), and 9 differ by over 0.1 eV. In 8 of those Psi4's total energies are the higher, as they would be if it stopped in a higher state. The median difference is 0.3 meV. ", "doubts": ["Some of these results are doubtful; see the notes after them."], "ionisation": {"vertical_ionisation_energy": {"eV": {"ωB97M-V": 9.16, "PBE0-D3(BJ)": 9.26, "r²SCAN-D4": 9.3, "B2GP-PLYP-D3(BJ)": 9.45, "CCSD(T)": 9.26}, "agreement": "They agree on its sign, and span 0.29 eV (3% of ωB97M-V's).", "of_which_eV": {"spin–orbit": -0.01}}, "adiabatic_ionisation_energy": {"eV": {"ωB97M-V": 8.07, "PBE0-D3(BJ)": 8.09, "r²SCAN-D4": 8.05, "B2GP-PLYP-D3(BJ)": 8.17, "CCSD(T)": 8.08}, "agreement": "They agree on its sign, and span 0.12 eV (1% of ωB97M-V's).", "of_which_eV": {"zero-point": 0.04, "spin–orbit": 0.0}}, "the_ion's_relaxation_from_the_neutral's_structure_in_ωB97M-V_eV": -1.15, "the_orbital_that_is_emptied_in_ωB97M-V": {"percent_on": {"Ru 4d": 66, "F 2p": 14, "O 2p": 10, "C 2p": 7}, "rms_radius_Å": 1.5, "without_that_electron_it_is_a": "triplet"}}, "attachment": {"vertical_electron_affinity": {"eV": {"ωB97M-V": 2.15, "PBE0-D3(BJ)": 2.25, "r²SCAN-D4": 2.37, "B2GP-PLYP-D3(BJ)": 2.73, "CCSD(T)": 2.46}, "agreement": "They agree on its sign, and span 0.58 eV (27% of ωB97M-V's).", "of_which_eV": {"spin–orbit": -0.01}}, "adiabatic_electron_affinity": {"eV": {"ωB97M-V": 2.41, "PBE0-D3(BJ)": 2.66, "r²SCAN-D4": 2.86, "B2GP-PLYP-D3(BJ)": 3.11, "CCSD(T)": 2.8}, "agreement": "They agree on its sign, and span 0.70 eV (29% of ωB97M-V's).", "of_which_eV": {"zero-point": 0.01, "spin–orbit": -0.01}}, "anion's_vertical_detachment_energy": {"eV": {"ωB97M-V": 3.36, "PBE0-D3(BJ)": 3.5, "r²SCAN-D4": 3.53, "B2GP-PLYP-D3(BJ)": 3.95, "CCSD(T)": 3.63}, "agreement": "They agree on its sign, and span 0.59 eV (18% of ωB97M-V's).", "of_which_eV": {"spin–orbit": -0.04}}, "the_ion's_relaxation_from_the_neutral's_structure_in_ωB97M-V_eV": -0.25, "the_extra_electron's_orbital_in_the_relaxed_anion_in_ωB97M-V": {"percent_on": {"Ru 4d": 66, "C 2p": 11, "O 2p": 9, "C 2s": 5}, "rms_radius_Å": 1.6, "without_that_electron_it_is_a": "doublet"}}, "breaking": {"a_threshold_is": "The least energy that an electron has to bring, for two parts at rest in their lowest forms. An ion can appear later than that, since no barrier or rate of breaking is calculated, and attachment happens only at the molecule's resonances, which aren't calculated either. A negative threshold means that the step gives out energy. To break a bond into neutrals or an ion pair, an electron usually has to excite the molecule first, which can take several eV more than the energy given. Only the breaks that are listed were calculated, and another, such as one within a ligand or the loss of H2 or HX, may need less.", "breaks": [{"parts": [{"species": "Ru(CO)3", "name": "tricarbonylruthenium", "spins": {"Ru(CO)3": "singlet", "Ru(CO)3⁺": "doublet", "Ru(CO)3⁻": "doublet"}, "in_ωB97M-V_eV": {"adiabatic ionisation energy": 7.16, "adiabatic electron affinity": 1.58}}, {"species": "F", "name": "fluorine atom", "spins": {"F": "doublet", "F⁺": "triplet", "F⁻": "singlet"}, "in_ωB97M-V_eV": {"adiabatic ionisation energy": 17.43, "adiabatic electron affinity": 3.34}}], "thresholds": [{"bond dissociation energy at 0 K": "RuF(CO)3 → Ru(CO)3 + F", "eV": {"ωB97M-V": 4.37, "PBE0-D3(BJ)": 4.13, "r²SCAN-D4": 4.26, "B2GP-PLYP-D3(BJ)": 3.93, "CCSD(T)": 4.17}, "agreement": "They agree on its sign, and span 0.44 eV (10% of ωB97M-V's).", "of_which_eV": {"zero-point": -0.06, "spin–orbit": 0.01}}, {"dissociative ionisation": "e⁻ + RuF(CO)3 → Ru(CO)3⁺ + F + 2 e⁻", "eV": {"ωB97M-V": 11.53, "PBE0-D3(BJ)": 11.6, "r²SCAN-D4": 11.95, "B2GP-PLYP-D3(BJ)": 11.73, "CCSD(T)": 11.71}, "agreement": "They agree on its sign, and span 0.42 eV (4% of ωB97M-V's).", "of_which_eV": {"zero-point": -0.05, "spin–orbit": 0.0}, "dissociation_energy_of_RuF(CO)3⁺_into_these_in_ωB97M-V_eV": 3.46}, {"dissociative ionisation": "e⁻ + RuF(CO)3 → Ru(CO)3 + F⁺ + 2 e⁻", "eV": {"ωB97M-V": 21.8, "PBE0-D3(BJ)": 21.57, "r²SCAN-D4": 21.78, "B2GP-PLYP-D3(BJ)": 21.3, "CCSD(T)": 21.5}, "agreement": "They agree on its sign, and span 0.50 eV (2% of ωB97M-V's).", "of_which_eV": {"zero-point": -0.06, "spin–orbit": 0.01}, "dissociation_energy_of_RuF(CO)3⁺_into_these_in_ωB97M-V_eV": 13.73}, {"dissociative attachment": "e⁻ + RuF(CO)3 → Ru(CO)3⁻ + F", "eV": {"ωB97M-V": 2.79, "PBE0-D3(BJ)": 2.32, "r²SCAN-D4": 2.26, "B2GP-PLYP-D3(BJ)": 1.94, "CCSD(T)": 2.38}, "agreement": "They agree on its sign, and span 0.85 eV (30% of ωB97M-V's).", "of_which_eV": {"zero-point": -0.1, "spin–orbit": 0.0}, "dissociation_energy_of_RuF(CO)3⁻_into_these_in_ωB97M-V_eV": 5.2}, {"dissociative attachment": "e⁻ + RuF(CO)3 → Ru(CO)3 + F⁻", "eV": {"ωB97M-V": 1.04, "PBE0-D3(BJ)": 0.91, "r²SCAN-D4": 0.97, "B2GP-PLYP-D3(BJ)": 0.57, "CCSD(T)": 0.83}, "agreement": "They agree on its sign, and span 0.47 eV (45% of ωB97M-V's).", "of_which_eV": {"zero-point": -0.06, "spin–orbit": 0.01}, "dissociation_energy_of_RuF(CO)3⁻_into_these_in_ωB97M-V_eV": 3.44}, {"ion pair": "e⁻ + RuF(CO)3 → Ru(CO)3⁺ + F⁻ + e⁻", "eV": {"ωB97M-V": 8.2, "PBE0-D3(BJ)": 8.38, "r²SCAN-D4": 8.66, "B2GP-PLYP-D3(BJ)": 8.37, "CCSD(T)": 8.36}, "agreement": "They agree on its sign, and span 0.46 eV (6% of ωB97M-V's).", "of_which_eV": {"zero-point": -0.05, "spin–orbit": 0.0}}]}, {"parts": [{"species": "RuF(CO)2", "name": "dicarbonylfluororuthenium", "spins": {"RuF(CO)2": "doublet", "RuF(CO)2⁺": "singlet", "RuF(CO)2⁻": "singlet"}, "in_ωB97M-V_eV": {"adiabatic ionisation energy": 8.96, "adiabatic electron affinity": 2.37}}, {"species": "CO", "name": "carbon monoxide", "spins": {"CO": "singlet", "CO⁺": "doublet"}, "in_ωB97M-V_eV": {"adiabatic ionisation energy": 14.21}, "notes": ["No form of CO⁻ was found that holds its electron and lies less than 1 eV above CO, in ωB97X-D3(BJ) and without zero-point energy."]}], "thresholds": [{"bond dissociation energy at 0 K": "RuF(CO)3 → RuF(CO)2 + CO", "eV": {"ωB97M-V": 1.05, "PBE0-D3(BJ)": 1.14, "r²SCAN-D4": 1.17, "B2GP-PLYP-D3(BJ)": 1.1, "CCSD(T)": 1.03}, "agreement": "They agree on its sign, and span 0.14 eV (13% of ωB97M-V's).", "of_which_eV": {"zero-point": -0.08, "spin–orbit": 0.0}}, {"dissociative ionisation": "e⁻ + RuF(CO)3 → RuF(CO)2⁺ + CO + 2 e⁻", "eV": {"ωB97M-V": 10.01, "PBE0-D3(BJ)": 10.36, "r²SCAN-D4": 10.45, "B2GP-PLYP-D3(BJ)": 10.47, "CCSD(T)": 10.25}, "agreement": "They agree on its sign, and span 0.46 eV (5% of ωB97M-V's).", "of_which_eV": {"zero-point": -0.06, "spin–orbit": 0.0}, "dissociation_energy_of_RuF(CO)3⁺_into_these_in_ωB97M-V_eV": 1.94}, {"dissociative ionisation": "e⁻ + RuF(CO)3 → RuF(CO)2 + CO⁺ + 2 e⁻", "eV": {"ωB97M-V": 15.26, "PBE0-D3(BJ)": 15.12, "r²SCAN-D4": 15.0, "B2GP-PLYP-D3(BJ)": 15.12, "CCSD(T)": 15.03}, "agreement": "They agree on its sign, and span 0.26 eV (2% of ωB97M-V's).", "of_which_eV": {"zero-point": -0.07, "spin–orbit": 0.0}, "dissociation_energy_of_RuF(CO)3⁺_into_these_in_ωB97M-V_eV": 7.19}, {"dissociative attachment": "e⁻ + RuF(CO)3 → RuF(CO)2⁻ + CO", "eV": {"ωB97M-V": -1.32, "PBE0-D3(BJ)": -1.32, "r²SCAN-D4": -1.38, "B2GP-PLYP-D3(BJ)": -1.9, "CCSD(T)": -1.74}, "agreement": "They agree on its sign, and span 0.58 eV (44% of ωB97M-V's).", "of_which_eV": {"zero-point": -0.09, "spin–orbit": 0.01}, "dissociation_energy_of_RuF(CO)3⁻_into_these_in_ωB97M-V_eV": 1.08}, {"ion pair": "e⁻ + RuF(CO)3 → RuF(CO)2⁻ + CO⁺ + e⁻", "eV": {"ωB97M-V": 12.89, "PBE0-D3(BJ)": 12.66, "r²SCAN-D4": 12.46, "B2GP-PLYP-D3(BJ)": 12.13, "CCSD(T)": 12.26}, "agreement": "They agree on its sign, and span 0.76 eV (6% of ωB97M-V's).", "of_which_eV": {"zero-point": -0.08, "spin–orbit": 0.01}}]}], "notes": ["In ωB97M-V the lowest dissociative ionisation here is e⁻ + RuF(CO)3 → RuF(CO)2⁺ + CO + 2 e⁻, at 10.01 eV. It's the lowest in the other methods too.", "In ωB97M-V the lowest dissociative attachment here is e⁻ + RuF(CO)3 → RuF(CO)2⁻ + CO, at -1.32 eV. It's the lowest in the other methods too."]}, "structures": [{"species": "RuF(CO)3", "spin": "doublet", "⟨S²⟩_in_ωB97M-V": 0.75, "spins_relaxed": ["doublet", "quartet"], "starts_relaxed": {"by the learned potential": 22, "by DFT": 13}, "in_ωB97X-D3(BJ)": {"parts": [{"part": "Ru", "count": 1, "Hirshfeld_charge_e": 0.37, "Hirshfeld_spin": 0.98}, {"part": "F", "count": 1, "distances_Å": {"Ru–F": 1.971}, "Hirshfeld_charge_e": -0.4, "Hirshfeld_spin": 0.01}, {"part": "CO", "count": 2, "distances_Å": {"Ru–C": 1.98}, "Hirshfeld_charge_e": 0.07, "Hirshfeld_spin": 0.01}, {"part": "CO", "count": 1, "distances_Å": {"Ru–C": 1.872}, "Hirshfeld_charge_e": -0.1, "Hirshfeld_spin": -0.01}], "angles_degrees": {"C–Ru–C": [91, 178], "C–Ru–F": [89, 180]}, "zero_point_energy_eV": 0.73, "harmonic_wavenumbers_cm⁻¹": "67 71 84 98 141 318 333 410 417 488 490 541 546 599 627 2112 2182 2259", "atoms_Å": "Ru 0.000 0.000 0.000; F -1.824 0.464 -0.583; C -0.235 1.184 1.570; O -0.359 1.855 2.467; C 1.735 -0.438 0.552; O 2.794 -0.704 0.888; C 0.178 -1.171 -1.586; O 0.289 -1.842 -2.485"}}, {"species": "RuF(CO)3⁺", "spin": "singlet", "spins_relaxed": ["singlet", "triplet"], "starts_relaxed": {"by the learned potential": 40, "by DFT": 13}, "in_ωB97X-D3(BJ)": {"parts": [{"part": "Ru", "count": 1, "Hirshfeld_charge_e": 0.69}, {"part": "F", "count": 1, "distances_Å": {"Ru–F": 1.857}, "Hirshfeld_charge_e": -0.25}, {"part": "CO", "count": 1, "distances_Å": {"Ru–C": 1.961}, "Hirshfeld_charge_e": 0.16}, {"part": "CO", "count": 2, "distances_Å": {"Ru–C": 1.871}, "Hirshfeld_charge_e": 0.2}], "angles_degrees": {"C–Ru–C": [88, 89], "C–Ru–F": [104, 105, 162]}, "zero_point_energy_eV": 0.773, "harmonic_wavenumbers_cm⁻¹": "76 100 108 116 130 403 405 411 443 466 485 580 598 639 690 2253 2256 2305", "atoms_Å": "Ru 0.000 0.000 0.000; F 1.736 0.462 0.471; C -1.592 -0.420 -1.064; O -2.479 -0.654 -1.710; C -0.411 -1.463 1.091; O -0.629 -2.329 1.772; C -1.075 1.075 1.090; O -1.688 1.723 1.770"}}, {"species": "RuF(CO)3⁻", "spin": "singlet", "spins_relaxed": ["singlet", "triplet"], "starts_relaxed": {"by the learned potential": 21, "by DFT": 8}, "in_ωB97X-D3(BJ)": {"parts": [{"part": "Ru", "count": 1, "Hirshfeld_charge_e": 0.15}, {"part": "F", "count": 1, "distances_Å": {"Ru–F": 2.013}, "Hirshfeld_charge_e": -0.45}, {"part": "CO", "count": 2, "distances_Å": {"Ru–C": 1.896}, "Hirshfeld_charge_e": -0.22}, {"part": "CO", "count": 1, "distances_Å": {"Ru–C": 1.822}, "Hirshfeld_charge_e": -0.26}], "angles_degrees": {"C–Ru–C": [88, 139], "C–Ru–F": [96, 169]}, "zero_point_energy_eV": 0.722, "harmonic_wavenumbers_cm⁻¹": "57 82 96 116 143 348 418 434 465 488 516 536 584 660 680 1961 1978 2086", "atoms_Å": "Ru 0.000 0.000 0.000; F -1.828 0.533 -0.654; C 0.224 1.462 1.186; O 0.558 2.397 1.777; C 1.487 -0.738 0.753; O 2.412 -1.235 1.250; C 0.655 -0.594 -1.677; O 1.226 -0.790 -2.662"}}], "notes_on_the_results": {"doubts": ["ωB97M-V is 0.63 eV from CCSD(T) for e⁻ + RuF(CO)3 → RuF(CO)2⁻ + CO⁺ + e⁻ (and over 0.35 eV for the adiabatic electron affinity and 2 more thresholds), so the main value is unsure.", "The triplet of RuF(CO)2⁺ lies too close to its singlet to be sure of its spin.", "In B2GP-PLYP-D3(BJ), RuF(CO)3 at the anion's structure slid away from the electronic state that it started in."]}, "run_times": ["search over shapes, conformers and spins, with the learned potential OrbMol-v2, 2 runs (6 to 8 atoms): 24 to 26 s each on 4 vCPUs (AMD EPYC).", "ωB97X-D3(BJ) relaxations of a neutral species, with its vibrations, and its single points in four functionals and with spin–orbit coupling, and its ions at that structure, its Hartree–Fock orbitals and its dipole in small fields, in PySCF, 2 runs (7 to 8 atoms): 839 to 2,279 s each on 8 vCPUs (AMD EPYC).", "CCSD(T) in a quadruple-zeta basis, in PySCF, 6 runs (8 atoms): 749 to 4,014 s each on 32 vCPUs (AMD EPYC).", "search over the ions' shapes, conformers and spins, with the learned potential OrbMol-v2, 3 runs (6 to 8 atoms): 23 to 40 s each on 4 vCPUs (AMD EPYC, Intel Xeon).", "ωB97X-D3(BJ) relaxations of a cation, with its vibrations, and its single points in four functionals and with spin–orbit coupling, in PySCF, 2 runs (7 to 8 atoms): 746 to 953 s each on 8 vCPUs (AMD EPYC).", "ωB97X-D3(BJ) relaxations of an anion, with its vibrations, and its single points in four functionals and with spin–orbit coupling, in PySCF, 2 runs (7 to 8 atoms): 928 to 1,444 s each on 8 vCPUs (AMD EPYC, Intel Xeon).", "CCSD(T) in a quadruple-zeta basis, in PySCF, 12 runs (6 to 7 atoms): 263 to 4,611 s each on 16 vCPUs (AMD EPYC, Intel Xeon).", "ωB97X-D3(BJ) relaxations of a neutral species, with its vibrations, and its single points in four functionals and with spin–orbit coupling, and its ions at that structure, its Hartree–Fock orbitals and its dipole in small fields, in PySCF, 3 runs (1 to 6 atoms): 14 to 1,751 s each on 4 vCPUs (AMD EPYC, Intel Xeon).", "CCSD(T) in a quadruple-zeta basis, in PySCF, 5 runs (1 to 2 atoms): 7 to 11 s each on 4 vCPUs (AMD EPYC).", "ωB97X-D3(BJ) relaxations of a cation, with its vibrations, and its single points in four functionals and with spin–orbit coupling, in PySCF, 3 runs (1 to 6 atoms): 10 to 1,140 s each on 4 vCPUs (AMD EPYC, Intel Xeon).", "ωB97X-D3(BJ) relaxations of an anion, with its vibrations, and its single points in four functionals and with spin–orbit coupling, in PySCF, 2 runs (1 to 6 atoms): 13 to 918 s each on 4 vCPUs (AMD EPYC, Intel Xeon).", "ωB97X-D3(BJ) relaxations of an anion, in PySCF (2 atoms): 14 s on 4 vCPUs (AMD EPYC)."]}